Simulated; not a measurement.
{"formula": "La2BeSiN", "space_group": "P2_1/m", "property": "orbital make-up of the electronic states", "method": {"name": "r²SCAN, with Löwdin's projections of the states", "program": "our DFT code", "known_error": "In our tests on 61 crystals, our DFT code and VASP agreed within 0.05 eV on a centre and 1 point on a share nine times in ten, but another choice of orbitals often changes a share by 10 to 60% of itself, and typically moves a centre by 0.1 eV, or by 0.3 for an early metal's d and 0.7 for a metal's p."}, "notes": ["Our DFT code projects the states on free atoms' orbitals, made orthogonal by Löwdin's method, and our own script averages over energy, so counts and shares are approximate.", "A shell's centre is the mean energy of the middle 80% of its filled states, over all its element's atoms, and its marks are the means around their 10% and 90% points. Its count includes its share of the bonds, so a formally empty shell has one too.", "What a shell has below the lowest energy that is counted, as in the 2s bands of N, O and F, is left out, so its count can be short.", "Energies are from the Fermi level, and states are counted down to −12 eV. A shell may have gaps between its marks, so its centre is a mean and needn't be a level. Weight in a distant band can pull a mark far out, and the centre too.", "Densities of states are of both spins, and are converged to about 5%, except beside narrow peaks and in dips. Those at the Fermi level are averaged over about 0.1 eV, so beside a steep edge they take in its tail.", "The rest of the states lies in shells that aren't named, such as most elements' outer s, or in no orbital, as between the atoms. Most metals' empty p shells aren't projected on, so their neighbours' counts and shares take in part of that weight.", "The d shell of La is wide enough to take in part of the neighbours' states, so its weight in the filled states and at the Fermi level can be too high.", "The f shell of La is empty in the free atom, so its count is mixed in from other states, and its weight in the filled states and at the Fermi level depends much on the projection."], "values": {"filled_shells": {"La 5d": {"electrons_per_atom": 1.8, "centre_eV": -2.21, "lower_mark_eV": -5.4, "upper_mark_eV": -0.2}, "La 4f": {"electrons_per_atom": 0.2, "centre_eV": -2.08, "lower_mark_eV": -4.3, "upper_mark_eV": -0.3}, "Si 3p": {"electrons_per_atom": 3.0, "centre_eV": -1.73, "lower_mark_eV": -3.7, "upper_mark_eV": -0.9}, "N 2p": {"electrons_per_atom": 4.0, "centre_eV": -3.42, "lower_mark_eV": -4.4, "upper_mark_eV": -1.9}}, "states_at_the_fermi_level_per_eV_per_atom": 0.54, "mean_states_per_eV_per_atom_in_ranges_from_the_fermi_level": {"−1.5 to 0 eV": 0.51, "−0.3 to 0 eV": 0.52, "0 to 0.3 eV": 0.32, "0 to 1.5 eV": 0.42}, "shares_at_the_fermi_level_percent": {"La 5d": 74, "Si 3p": 6, "La 4f": 5, "N 2p": 3, "the rest": 13}, "states_at_the_fermi_level_per_eV_per_atom_of_its_element": {"La 5d": 0.99, "La 4f": 0.065, "Si 3p": 0.16, "N 2p": 0.072}}, "structure": {"cell": {"a": 6.503, "b": 3.93, "c": 8.4, "beta": 108.6}, "sites": [["La", "2e", 0.2089, 0.25, 0.3926], ["La", "2e", 0.2139, 0.25, 0.9603], ["Be", "2e", 0.555, 0.25, 0.758], ["Si", "2e", 0.6498, 0.25, 0.2928], ["N", "2e", 0.8181, 0.25, 0.8297]], "relaxed_in": "r²SCAN", "starting_structure": "a calculated one from the Alexandria database"}, "ground_state": {"method": "r²SCAN", "program": "our DFT code", "energy_above_hull_meV_per_atom": 0, "magnetic_order": "none"}, "notes_on_the_results": {"notes": ["Within 1.5 eV of the Fermi level the density of states, per eV and atom and averaged over about 0.1 eV, is highest (0.98) at −1.15 eV. It stays above half of that from −1.98 to −0.93 eV, which reaches beyond those 1.5 eV. Within 1.5 eV of the Fermi level it is lowest (0.14) at −0.70 eV."]}, "run_times": {"this_property": ["Our DFT code, r²SCAN single point with density of states (10 atoms, 270 k-points, 1,683-point k-mesh for the density of states): 19 s on 16 vCPUs (AMD EPYC)."]}}